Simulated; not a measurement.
{"formula": "NbRuAs", "space_group": "Pnma", "property": "optical response and colour of a metal", "method": {"name": "r²SCAN", "program": "dft", "known_error": "In our tests on 21 metals, its reflectance near 633 nm missed the measured one by 4 percentage points in the median, but by 19 to 28 in copper, TiN and AuAl₂, and in an earlier test by 38 in VN."}, "notes": ["The spectrum is that of independent particles, without local fields or spin–orbit coupling. The free electrons' damping isn't calculated, but taken as 0.1 eV. The transitions between bands are smeared by 0.1 eV, and their lifetimes, which would smooth peaks and dips, are left out.", "A reflectance is a flat surface's at normal incidence, and the colour is that of its mirror reflection in daylight. They and ε are means over polarisations. The film is free-standing and has that mean ε, and the sunlight is AM1.5G. The sphere is far smaller than the wavelength, and a value for a range is a mean over photon energy.", "The lowest plasmon is taken as the first energy at which ε₁ rises through zero with an ε₂ under 2, or under 5 if that zero is sharp. The strongest peak of energy loss can lie far higher. Over 8 eV ε₁ often grazes zero, so the plasmon can be many eV wide, and another zero could have counted. Its energy hasn't been tested against measurement."], "structure": {"cell": {"a": 6.468, "b": 3.867, "c": 7.345}, "sites": [["Nb", "4c", 0.0245, 0.25, 0.1763], ["Ru", "4c", 0.1434, 0.25, 0.5616], ["As", "4c", 0.2647, 0.25, 0.8765]], "relaxed_in": "r²SCAN", "starting_structure": "a calculated one from the Open Quantum Materials Database"}, "values": {"unscreened_plasma_energy_of_free_electrons_eV": 1.89, "least_unscreened_plasma_energy_over_polarisations_eV": 1.53, "polarisation_of_plasmon_and_onset": "along a", "lowest_plasmon_eV": 22.51, "interband_onset_eV": null, "reflectance_percent": {"450 nm": 56, "550 nm": 58, "633 nm": 57, "650 nm": 57}, "permittivity_at_633_nm": {"ε1": 8.4, "ε2": 29}, "interband_ε2": {"0.5 eV": 39, "0.75 eV": 45, "1 eV": 36, "1.25 eV": 40, "1.5 eV": 38, "2 eV": 29, "3 eV": 19, "5 eV": 10}, "colour_CIELAB": {"L*": 80, "a*": -1, "b*": 2, "C*": 2}, "sunlight_absorbed_by_an_opaque_piece_percent": 42, "daylight_through_a_10_nm_film_percent": 15, "width_of_hyperbolic_range_eV": 0.0, "absorption_of_a_small_sphere_in_water_um2_per_um3": {"400 to 700 nm": 10, "700 to 1350 nm": 3.1}, "mean_interband_ε2_from_800_to_2500_nm": 40}, "ground_state": {"method": "r²SCAN", "program": "dft", "energy_above_hull_meV_per_atom": 45, "magnetic_order": "none"}, "notes_on_the_results": {"notes": ["The free electrons' plasma energy is 1.89 eV (2.2 along a, 1.9 along b and 1.5 along c). The plasmon is given for light polarised along a, where the crystal conducts best. That polarisation's ε₁ first rises through zero at 0.28 eV, but with an ε₂ of 50 that is too damped to count as a plasmon. The lowest zero that is sharp, or has little loss, is the plasmon at 22.51 eV.", "Up to 8 eV, the mean ε₂ of the transitions between bands has a local peak of 47 at 0.7 eV. For light polarised along a, the ε₂ of the transitions between bands is already over 1 at 0.3 eV, the lowest energy that is looked at, so no onset is given. A clear window, in which it stays under 1 just above the plasmon, is looked for only where the plasmon lies under 5 eV.", "At 633 nm, by axis, ε is 14 + 24i along a, −0.37 + 28i along b and 11 + 36i along c. Depending on the polarisation, it reflects 52% along a, 59% along b and 59% along c, a contrast of 7 points.", "The absorption of a small sphere of it in water has no strong, clear peak between 0.5 and 5 eV, but rises to 51 μm² per μm³ by 5 eV. The sphere's plasmon needs ε₁ near −3.5 and a small ε₂.", "From 1.93 eV to 6.84 eV, ε₁ is negative for one polarisation and positive for another. But to count as hyperbolic it has to be larger in size than ε₂ in both, and no such range is 0.05 eV wide. Within that stretch it comes nearest at 4.24 eV, where ε is −1.1 + 13i along a, 3.7 + 12i along b and −5.2 + 13i along c.", "The remaining notes are on the crystal's structure and ground state.", "The crystal lies 45 meV per atom above another structure of this formula, one built by analogy with a form of NbRuSb, in space group F-43m."]}, "run_times": {"this_property": ["r²SCAN single point with independent-particle optics (12 atoms, 320 k-points, 160-point k-mesh for the optics, 186 bands, k·p interpolation between the k-points): 2.3 min on 4 vCPUs (AMD EPYC)."]}}